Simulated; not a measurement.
{"formula": "ZrSn(BO3)2", "space_group": "R-3", "property": "spin–orbit splittings at the band edges", "method": {"name": "r²SCAN with spin–orbit coupling", "program": "dft", "known_error": "In our tests on 11 semiconductors with no atom heavier than tellurium, r²SCAN's split-off energies were typically 5% under the measured ones (in Carrier and Wei, arXiv:cond-mat/0403409), while its gaps are usually too narrow, and its spin splittings have had only one test against measurement (Sakano et al., arXiv:1205.3005)."}, "notes": ["The bands, and so the gap, were made self-consistent with spin–orbit coupling, with no atom moved.", "The crystal has an inversion, which with time reversal keeps every level twofold, so no band's spins are split.", "Coordinates of k are in the reciprocal axes of the conventional cell.", "The remaining notes are on the crystal's structure and ground state.", "The gap in r²SCAN is typically 20 to 30% too narrow, by our tests."], "values": {"r²SCAN_gap_without_the_coupling_eV": 3.76, "r²SCAN_gap_with_the_coupling_eV": 3.7, "valence_top_at": "near k = (0.29, 0.12, 0.67)", "conduction_bottom_at": "zone-boundary point k = (0.5, 0, 0.5)", "valence_spin_splitting_meV": 0, "valence_spin_splitting_coefficient_α_eV_Å": 0, "conduction_spin_splitting_meV": 0, "conduction_spin_splitting_coefficient_α_eV_Å": 0}, "structure": {"cell": {"a": 5.043, "c": 16.548}, "sites": [["Zr", "3a", 0, 0, 0], ["Sn", "3b", 0, 0, 0.5], ["B", "6c", 0, 0, 0.2592], ["O", "18f", 0.0382, 0.424, 0.4082]], "relaxed_in": "r²SCAN", "starting_structure": "a calculated one, made by putting other elements into a structure from the Materials Project or the Crystallography Open Database and relaxing it with the learned potential PET-OMat"}, "ground_state": {"method": "r²SCAN", "program": "dft", "energy_above_hull_meV_per_atom": 81, "magnetic_order": "none"}, "notes_on_the_results": {"notes": ["Without the coupling, neither edge is a threefold level that lies clear of the other bands, so no split-off energy is given."]}, "run_times": {"this_property": ["r²SCAN+SOC single point with band energies (10 atoms, 81 k-points, with a search for the band edges over many further k-points): 8 s on 16 vCPUs (AMD EPYC)."]}}